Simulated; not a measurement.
{"subject": "A step of wet etching: the Si–Si bond of Si(AsH₂)(SiH₃)(OH)–SiH₃, attacked in water by F⁻, with 3 further water molecules", "context": "The cluster is a free molecule that stands for one site of silicon with arsenic, with no lattice to hold it. The etchant is met in ammonium fluoride and buffered HF. Clusters and etchants are crossed systematically, so this needn't be a workable etch, and one step's rate isn't a film's etch rate.", "cluster_smiles": "O[Si:1]([SiH3])([AsH2])[SiH3:2]", "etchant_smiles": "[F-:3]", "numbered_atoms": "1 is the centre, 2 leaves it, and 3 or an atom like it attacks. Protons on N, O, S and halogens are free to move, so the names are of the starting forms.", "total_charge": -1, "method": {"search": "A learned potential (OrbMol-v2), with a correction for the solvent that we fitted to DFT, searched at random for the complexes, intermediates and saddles, with protons passing directly or by way of the other molecules. It kept only paths on which the named etchant breaks the named bond, though a water may bind the centre too, and which leave the cluster's other bonds whole. So an attack by another of the molecules, on another bond or on a capping group may be faster. Most of that search ran on a quicker network that we taught to copy the potential, which then refined the lowest. All structures are closed shells, so no path by way of radicals, or of the solid's own electrons and holes, was searched.", "structures_and_vibrations": "B3LYP-D4 in PySCF, in a C-PCM continuum of water with SMD's radii (but at least 2 Å for metals), then converged the lowest candidates, followed each saddle downhill to both its ends by relaxations in short steps, and gave the vibrations, by differences of its forces. Its basis is def2-SVP on H to F, and def2-TZVP on heavier atoms without the main groups' f functions, with diffuse functions on N, chalcogens and halogens. Every structure, vibration and energy here is from DFT or beyond. ", "energies": "Final energies are single points by PySCF, in the def2-TZVPD basis with density fitting, in SMD's continuum of water at 25 °C, with SMD18's radii for Br and I and at least 2 Å for each metal. Elements past Kr have def2's scalar-relativistic core potentials, and there is no other relativity, no spin–orbit coupling and no counterpoise correction. The second continuum is C-PCM, with 1.2 times the van der Waals radii (1.32 Å for H, and at least 2.4 Å for metals) and no surface tensions. The values in a vacuum are on the same structures. There most ions with two or more negative charges don't bind their last electrons, which only the basis holds in. CCSD(T) is a composite estimate of its basis limit in a vacuum, with ωB97M-V's solvation energy added: Hartree–Fock in quadruple zeta, MP2's correlation extrapolated from triple and quadruple zeta (both by PySCF), and Psi4's DLPNO-CCSD(T) less its local MP2 in triple zeta, with its normal cut-offs, but for a tight one on pairs and looser ones on triples. The bases are jun-cc-pV(n+d)Z for H, B to F and Al to Cl, cc-pwCVnZ for the d block, and aug-cc-pwCVnZ less its highest diffuse shell for the heavier p block, with core potentials from Cu on. The d block's outer cores and the heavier p block's d shells are correlated, and other cores are frozen. On 14 small reactions of ours, the local approximation was 0.014 eV (0.6% of their mean size) from canonical CCSD(T) on average, and at most 0.04 eV (3%), and bound every complex a little too weakly.", "charges_and_bond_orders": "Charges, Wiberg's bond orders (both in intrinsic atomic orbitals) and frontier levels are ωB97M-V's in SMD. Atoms are numbered by their lines in that point's own structure, and angles are in degrees.", "free_energies": "A free energy adds to each method's energy the zero-point and thermal terms of a rigid rotor and harmonic oscillator, with Grimme's free-rotor entropy for soft modes, at 1 mol/L. Each state is the lowest arrangement that was found for it, with no symmetry number or entropy of conformers, so values are for one bond. Changes of conformer and of hydrogen bonds, the moves of protons away from an intermediate's centre or within the reactants' and products' complexes, and a metal's uptake of water are all taken to be fast.", "barriers_and_rates": "The barrier is the largest rise in free energy along the path, from the separate reactants, their complex, or any intermediate that is reached before that rise's top. B3LYP-D4, with estimated thermal terms, judges which minima off the path are so reached. But where such a minimum seemed deep enough to raise the barrier, and its way in lay within about 30 kJ/mol of that top, ωB97M-V at 25 °C settles it for all methods. Every method's barrier is along the path that is lowest by ωB97M-V, which needn't be its own lowest. Rates are Eyring's, with no tunnelling or recrossing. The continuum is that of pure water at 25 °C at every temperature, which is a rough stand-in for a hot or concentrated bath, and its own entropy is counted in the energy. Bringing molecules together costs a gas's entropy here, so a barrier from the separate reactants probably grows too fast with temperature, by roughly 15 kJ/mol in 100 K, and these rates give no reliable activation energy."}, "known_errors": "These calculations missed their check against measurements, in every method. On 31 measured rates of molecules in water, ωB97M-V's barriers are 13 kJ/mol (17%) off on average, which is over a hundredfold in rate. It orders 49 of 53 clearly different pairs of molecules' rates rightly, but its differences are about as far off as the measured ones are large. Against 19 etch rates of Si, Ge and their compounds, each taken as one site's barrier, it's 27 kJ/mol (30%) off, and orders only 16 of 21 clear pairs rightly, so it doesn't predict selectivities. Its 22 activation energies are 30 kJ/mol (51%) too low on average. No molecule tested an oxidation, fluoride's attack on Si, or any bond of Si or Ge but Si–O, and nothing tested HfO₂, ZrO₂, a low-k film or any III–V compound but AlN. For Si–Si and Si–H bonds, ωB97M-V's barriers are 4 kJ/mol (5%) off on average against five etch rates of silicon, in baths with no oxidant. In our own tests, three new searches in place of the one, with an earlier and less thorough way of following them up, moved 102 barriers by 4 kJ/mol (6%) on average, 13 of them by over 10, and by at most 26. Converging and vibrating the structures again in a triple-zeta basis on every atom moved 21 smaller cases' barriers by 1.2 kJ/mol (1.4%) on average, and by at most 4. The forces leave out the grid's response. Adding it, on a finer grid, moved 34 structures' free energies by 0.3 kJ/mol on average (0.4% of a typical barrier), and by at most 3.", "separate_reactants": {"about": "The zero of every level is the cluster alone at 1 mol/L, and the etchant together with its waters at 1 mol/L, each in the continuum.", "cluster": {"centre": "Si2", "centre's_charge": 0.63, "centre's_neighbours": [{"atoms": "Si2–Si4", "group": "SiH₃, which leaves", "length_ang": 2.354, "bond_order": 0.95, "charge": 0.35}, {"atoms": "Si2–O1", "group": "OH", "length_ang": 1.679, "bond_order": 0.74, "charge": -0.9, "hydrogen_bonds_accepted": 0, "angle_from_the_leaving_atom": 111}, {"atoms": "Si2–Si3", "group": "SiH₃", "length_ang": 2.343, "bond_order": 0.96, "charge": 0.38, "angle_from_the_leaving_atom": 112}, {"atoms": "Si2–As5", "group": "AsH₂", "length_ang": 2.394, "bond_order": 0.95, "charge": -0.07, "angle_from_the_leaving_atom": 107}], "highest_filled_eV": -8.806, "lowest_empty_eV": 0.796}, "etchant_with_its_waters": {"molecules": "F⁻ + 3 H₂O", "highest_filled_eV": -11.043, "imaginary_modes_counted_as_real_per_cm": ["44i"]}}, "mechanism": "associative: the centre takes a new group, and the bond breaks afterwards", "lowest_path_found": [{"point": "the reactants' complex", "molecules": "AsSi₃H₉O + F⁻ + 3 H₂O", "free_energy_at_25_C_kJ_per_mol": {"ωB97M-V": 22.8, "PBE0-D3(BJ)": 19.8, "r²SCAN-D4": 16.7, "LC-ωPBE-D3(BJ)": 24.5, "ωB97M-V in C-PCM": 24.1}, "energy_without_thermal_terms_by_ωB97M-V_kJ_per_mol": -48.8, "centre": "Si2", "centre's_charge": 0.63, "centre's_neighbours": [{"atoms": "Si2–Si5", "group": "SiH₃, which leaves", "length_ang": 2.344, "bond_order": 0.96, "charge": 0.37}, {"atoms": "Si2–O1", "group": "OH", "length_ang": 1.662, "bond_order": 0.77, "charge": -0.92, "hydrogen_bonds_accepted": 1, "angle_from_the_leaving_atom": 107}, {"atoms": "Si2–Si3", "group": "SiH₃", "length_ang": 2.354, "bond_order": 0.95, "charge": 0.35, "angle_from_the_leaving_atom": 110}, {"atoms": "Si2–As4", "group": "AsH₂", "length_ang": 2.397, "bond_order": 0.94, "charge": -0.09, "angle_from_the_leaving_atom": 110}]}, {"point": "saddle 1", "what": "Between the two ends of its descents, Si2–F6 forms.", "unstable_mode_per_cm": "108i", "that_mode_mostly_changes": ["Si2–F6"], "free_energy_at_25_C_kJ_per_mol": {"ωB97M-V": 38.9, "PBE0-D3(BJ)": 47.8, "r²SCAN-D4": 39.1, "LC-ωPBE-D3(BJ)": 48.8, "ωB97M-V in C-PCM": 33.2}, "energy_without_thermal_terms_by_ωB97M-V_kJ_per_mol": -34.5, "centre": "Si2", "centre's_charge": 0.76, "centre's_neighbours": [{"atoms": "Si2–Si5", "group": "SiH₃, which leaves", "length_ang": 2.345, "bond_order": 0.94, "charge": 0.34}, {"atoms": "Si2–O1", "group": "OH", "length_ang": 1.688, "bond_order": 0.71, "charge": -0.91, "hydrogen_bonds_accepted": 0, "angle_from_the_leaving_atom": 118}, {"atoms": "Si2–Si3", "group": "SiH₃", "length_ang": 2.347, "bond_order": 0.93, "charge": 0.35, "angle_from_the_leaving_atom": 118}, {"atoms": "Si2–As4", "group": "AsH₂", "length_ang": 2.464, "bond_order": 0.81, "charge": -0.21, "angle_from_the_leaving_atom": 99}, {"atoms": "Si2–F6", "group": "F", "length_ang": 2.139, "bond_order": 0.2, "charge": -0.66, "hydrogen_bonds_accepted": 2, "angle_from_the_leaving_atom": 87}]}, {"point": "intermediate 1", "what": "an adduct", "molecules": "AsSi₃H₉OF⁻ + 3 H₂O", "free_energy_at_25_C_kJ_per_mol": {"ωB97M-V": 27.0, "PBE0-D3(BJ)": 33.5, "r²SCAN-D4": 27.3, "LC-ωPBE-D3(BJ)": 37.3, "ωB97M-V in C-PCM": 17.1}, "energy_without_thermal_terms_by_ωB97M-V_kJ_per_mol": -47.7, "centre": "Si2", "centre's_charge": 0.87, "centre's_neighbours": [{"atoms": "Si2–Si5", "group": "SiH₃, which leaves", "length_ang": 2.352, "bond_order": 0.93, "charge": 0.3}, {"atoms": "Si2–O1", "group": "OH", "length_ang": 1.712, "bond_order": 0.67, "charge": -0.87, "hydrogen_bonds_accepted": 1, "angle_from_the_leaving_atom": 121}, {"atoms": "Si2–Si3", "group": "SiH₃", "length_ang": 2.347, "bond_order": 0.93, "charge": 0.33, "angle_from_the_leaving_atom": 118}, {"atoms": "Si2–As4", "group": "AsH₂", "length_ang": 2.593, "bond_order": 0.65, "charge": -0.33, "angle_from_the_leaving_atom": 88}, {"atoms": "Si2–F6", "group": "F", "length_ang": 1.8, "bond_order": 0.39, "charge": -0.65, "hydrogen_bonds_accepted": 1, "angle_from_the_leaving_atom": 93}]}, {"point": "saddle 2", "what": "Between the two ends of its descents, Si2–Si5 breaks and H10 moves from O1 to Si5.", "unstable_mode_per_cm": "72i", "that_mode_mostly_changes": ["Si2–Si5", "Si5–H10"], "free_energy_at_25_C_kJ_per_mol": {"ωB97M-V": 66.5, "PBE0-D3(BJ)": 76.5, "r²SCAN-D4": 71.9, "LC-ωPBE-D3(BJ)": 91.6, "ωB97M-V in C-PCM": 57.8}, "energy_without_thermal_terms_by_ωB97M-V_kJ_per_mol": 3.0, "centre": "Si2", "centre's_charge": 1.16, "centre's_neighbours": [{"atoms": "Si2–Si5", "group": "SiH₃, which leaves", "length_ang": 3.518, "bond_order": 0.12, "charge": -0.27}, {"atoms": "Si2–O1", "group": "OH", "length_ang": 1.674, "bond_order": 0.69, "charge": -0.87, "hydrogen_bonds_accepted": 2, "angle_from_the_leaving_atom": 69}, {"atoms": "Si2–Si3", "group": "SiH₃", "length_ang": 2.346, "bond_order": 0.92, "charge": 0.34, "angle_from_the_leaving_atom": 74}, {"atoms": "Si2–As4", "group": "AsH₂", "length_ang": 2.377, "bond_order": 0.94, "charge": -0.09, "angle_from_the_leaving_atom": 86}, {"atoms": "Si2–F6", "group": "F", "length_ang": 1.646, "bond_order": 0.59, "charge": -0.6, "hydrogen_bonds_accepted": 0, "angle_from_the_leaving_atom": 167}], "other_changing_bonds": [{"atoms": "Si5–H10", "length_ang": 2.432, "bond_order": 0.11}], "other_imaginary_modes_counted_as_real_per_cm": ["11i"]}, {"point": "the products' complex", "molecules": "AsSi₂H₅OF⁻ + SiH₄ + 3 H₂O", "free_energy_at_25_C_kJ_per_mol": {"ωB97M-V": -61.3, "PBE0-D3(BJ)": -39.5, "r²SCAN-D4": -58.3, "LC-ωPBE-D3(BJ)": -41.8, "ωB97M-V in C-PCM": -65.1}, "energy_without_thermal_terms_by_ωB97M-V_kJ_per_mol": -122.4, "centre": "Si2", "centre's_charge": 1.23, "centre's_neighbours": [{"atoms": "Si2–Si5", "group": "SiH₄, which leaves", "length_ang": 4.615, "bond_order": 0, "charge": 0.56}, {"atoms": "Si2–O1", "group": "O", "length_ang": 1.587, "bond_order": 1.0, "charge": -1.07, "hydrogen_bonds_accepted": 2}, {"atoms": "Si2–Si3", "group": "SiH₃", "length_ang": 2.359, "bond_order": 0.89, "charge": 0.28}, {"atoms": "Si2–As4", "group": "AsH₂", "length_ang": 2.393, "bond_order": 0.88, "charge": -0.16}, {"atoms": "Si2–F6", "group": "F", "length_ang": 1.659, "bond_order": 0.55, "charge": -0.61, "hydrogen_bonds_accepted": 0}]}], "barrier": {"at_25_C_kJ_per_mol": {"ωB97M-V": 66.5, "PBE0-D3(BJ)": 76.5, "r²SCAN-D4": 71.9, "LC-ωPBE-D3(BJ)": 91.6, "ωB97M-V in C-PCM": 57.8}, "range_over_the_methods_kJ_per_mol": 33.8, "that_range_as_percent_of_ωB97M-V's_barrier": 51, "by_ωB97M-V_it_runs": "from the separate reactants to saddle 2", "its_parts_by_ωB97M-V_kJ_per_mol": {"energy_in_a_vacuum": -84.3, "the_continuum": 87.3, "zero_point_energy": 6.9, "thermal_enthalpy": -1.7, "minus_T_times_entropy": 58.3}, "the_same_rise_by_the_structures'_B3LYP-D4_kJ_per_mol": 90.1}, "rates": [{"celsius": 25, "barrier_by_ωB97M-V_kJ_per_mol": 66.5, "log10_of_the_rate_per_second_with_1_mol_per_L_of_etchant": {"ωB97M-V": 1.1, "PBE0-D3(BJ)": -0.6, "r²SCAN-D4": 0.2, "LC-ωPBE-D3(BJ)": -3.3, "ωB97M-V in C-PCM": 2.7}, "log10_of_the_dilute_rate_constant_from_the_separate_reactants_by_ωB97M-V_L_per_mol_s": 1.1}, {"celsius": 80, "barrier_by_ωB97M-V_kJ_per_mol": 77.0, "log10_of_the_rate_per_second_with_1_mol_per_L_of_etchant": {"ωB97M-V": 1.5, "PBE0-D3(BJ)": 0.0, "r²SCAN-D4": 0.7, "LC-ωPBE-D3(BJ)": -2.2, "ωB97M-V in C-PCM": 2.8}}], "another_path": {"mechanism": "associative: the centre takes a new group, and the bond breaks afterwards", "points": ["the reactants' complex", "saddle 1", "intermediate 1", {"point": "saddle 3", "what": "Between the two ends of its descents, Si2–Si5 breaks.", "unstable_mode_per_cm": "73i", "that_mode_mostly_changes": ["Si2–Si5"], "free_energy_at_25_C_kJ_per_mol": {"ωB97M-V": 68.0, "PBE0-D3(BJ)": 74.7, "r²SCAN-D4": 69.7, "LC-ωPBE-D3(BJ)": 92.3, "ωB97M-V in C-PCM": 59.1}, "energy_without_thermal_terms_by_ωB97M-V_kJ_per_mol": -6.4, "centre": "Si2", "centre's_charge": 1.16, "centre's_neighbours": [{"atoms": "Si2–Si5", "group": "SiH₃, which leaves", "length_ang": 3.512, "bond_order": 0.14, "charge": -0.28}, {"atoms": "Si2–O1", "group": "OH", "length_ang": 1.656, "bond_order": 0.75, "charge": -0.9, "hydrogen_bonds_accepted": 1, "angle_from_the_leaving_atom": 93}, {"atoms": "Si2–Si3", "group": "SiH₃", "length_ang": 2.344, "bond_order": 0.93, "charge": 0.33, "angle_from_the_leaving_atom": 69}, {"atoms": "Si2–As4", "group": "AsH₂", "length_ang": 2.381, "bond_order": 0.93, "charge": -0.1, "angle_from_the_leaving_atom": 73}, {"atoms": "Si2–F6", "group": "F", "length_ang": 1.659, "bond_order": 0.56, "charge": -0.61, "hydrogen_bonds_accepted": 0, "angle_from_the_leaving_atom": 168}]}, {"point": "intermediate 2", "what": "an intermediate with the bond broken and a new group on the centre", "molecules": "AsSi₂H₆OF + SiH₃⁻ + 3 H₂O", "free_energy_at_25_C_kJ_per_mol": {"ωB97M-V": 50.6, "PBE0-D3(BJ)": 58.3, "r²SCAN-D4": 49.9, "LC-ωPBE-D3(BJ)": 73.8, "ωB97M-V in C-PCM": 46.9}, "energy_without_thermal_terms_by_ωB97M-V_kJ_per_mol": -11.4, "centre": "Si2", "centre's_charge": 1.2, "centre's_neighbours": [{"atoms": "Si2–Si5", "group": "SiH₃, which leaves", "length_ang": 4.158, "bond_order": 0, "charge": -0.24}, {"atoms": "Si2–O1", "group": "OH", "length_ang": 1.64, "bond_order": 0.8, "charge": -0.9, "hydrogen_bonds_accepted": 1, "angle_from_the_leaving_atom": 45}, {"atoms": "Si2–Si3", "group": "SiH₃", "length_ang": 2.353, "bond_order": 0.92, "charge": 0.31, "angle_from_the_leaving_atom": 68}, {"atoms": "Si2–As4", "group": "AsH₂", "length_ang": 2.369, "bond_order": 0.94, "charge": -0.08, "angle_from_the_leaving_atom": 138}, {"atoms": "Si2–F6", "group": "F", "length_ang": 1.644, "bond_order": 0.58, "charge": -0.6, "hydrogen_bonds_accepted": 0, "angle_from_the_leaving_atom": 114}]}, {"point": "saddle 4", "what": "Between the two ends of its descents, H10 moves from O1 to Si5.", "unstable_mode_per_cm": "878i", "that_mode_mostly_changes": ["Si5–H10", "O1–H10"], "free_energy_at_25_C_kJ_per_mol": {"ωB97M-V": 48.7, "PBE0-D3(BJ)": 53.7, "r²SCAN-D4": 40.4, "LC-ωPBE-D3(BJ)": 68.6, "ωB97M-V in C-PCM": 43.8}, "energy_without_thermal_terms_by_ωB97M-V_kJ_per_mol": -3.5, "note": "By ωB97M-V, with the thermal terms, it lies under a neighbouring minimum, and so is no barrier from that side.", "centre": "Si2", "centre's_charge": 1.2, "centre's_neighbours": [{"atoms": "Si2–Si5", "group": "SiH₃, which leaves", "length_ang": 4.084, "bond_order": 0, "charge": -0.09}, {"atoms": "Si2–O1", "group": "OH", "length_ang": 1.623, "bond_order": 0.85, "charge": -0.94, "hydrogen_bonds_accepted": 1, "angle_from_the_leaving_atom": 42}, {"atoms": "Si2–Si3", "group": "SiH₃", "length_ang": 2.355, "bond_order": 0.91, "charge": 0.3, "angle_from_the_leaving_atom": 71}, {"atoms": "Si2–As4", "group": "AsH₂", "length_ang": 2.376, "bond_order": 0.93, "charge": -0.1, "angle_from_the_leaving_atom": 138}, {"atoms": "Si2–F6", "group": "F", "length_ang": 1.649, "bond_order": 0.57, "charge": -0.6, "hydrogen_bonds_accepted": 0, "angle_from_the_leaving_atom": 114}], "other_changing_bonds": [{"atoms": "O1–H10", "length_ang": 1.163, "bond_order": 0.46}, {"atoms": "Si5–H10", "length_ang": 1.926, "bond_order": 0.45}]}, "the products' complex"], "barrier_at_25_C_kJ_per_mol": {"ωB97M-V": 68.0, "PBE0-D3(BJ)": 74.7, "r²SCAN-D4": 69.7, "LC-ωPBE-D3(BJ)": 92.3, "ωB97M-V in C-PCM": 59.1}}, "net_reaction": {"about": "That bond's reaction with the neutral reagent, between separate molecules in the continuum with no explicit water, each at 1 mol/L but for water, which is pure. Against eight measured equilibria, ωB97M-V's net reactions are 28 kJ/mol (109%) too favourable for the four in which HF replaces a borate's OH, and 6 (47%) off on average for the rest. Against the NBS tables (Wagman et al., J. Phys. Chem. Ref. Data 11, Suppl. 2, 1982), ωB97M-V in SMD hydrates a lone HF 14 kJ/mol (43%) too weakly, and a water 4 kJ/mol (16%) too strongly, which by itself makes the side with HF too high.", "smiles": "F + O[Si]([SiH3])([SiH3])[AsH2] >> O[Si](F)([SiH3])[AsH2] + [SiH4]", "free_energy_at_25_C_kJ_per_mol": {"ωB97M-V": -140.8, "PBE0-D3(BJ)": -115.4, "r²SCAN-D4": -134.1, "LC-ωPBE-D3(BJ)": -123.8, "CCSD(T)": -133.2, "ωB97M-V in C-PCM": -141.6}, "energy_without_thermal_terms_by_ωB97M-V_kJ_per_mol": -134.0}, "starts_in_the_search": 8427, "series": ["Si(SiH₃)(OH)R–SiH₃, in which what changes is the group R on the centre", "Si(AsH₂)(SiH₃)(OH)–SiH₃ with each etchant"], "structures_ang": {"the separate cluster": ["O -0.604 0.955 -1.880", "Si -0.245 0.075 -0.496", "Si -0.533 1.563 1.290", "Si 1.954 -0.762 -0.576", "As -1.723 -1.800 -0.321", "H -0.540 0.503 -2.735", "H 0.369 2.744 1.198", "H -0.238 0.842 2.557", "H -1.940 2.046 1.335", "H 2.278 -1.454 0.701", "H 2.108 -1.738 -1.690", "H 2.938 0.335 -0.781", "H -1.033 -2.283 0.953", "H -2.791 -1.025 0.446"], "the reactants' complex": ["O -0.346 1.356 0.333", "Si -0.992 -0.174 0.284", "Si -1.270 -1.092 2.433", "As 0.471 -1.638 -0.926", "Si -3.060 -0.018 -0.810", "F 2.077 1.547 0.927", "O 2.896 -0.805 1.751", "O 0.338 2.227 -2.297", "O 2.836 1.133 -1.544", "H 0.630 1.448 0.617", "H -2.087 -0.193 3.295", "H 0.034 -1.320 3.113", "H -1.975 -2.399 2.329", "H -0.452 -2.837 -0.719", "H -0.120 -1.301 -2.292", "H -4.014 0.885 -0.109", "H -3.672 -1.372 -0.886", "H -2.873 0.491 -2.195", "H 2.583 0.092 1.461", "H 2.500 -1.407 1.102", "H -0.061 2.034 -1.424", "H 1.248 1.871 -2.189", "H 2.595 1.292 -0.591", "H 2.713 0.178 -1.664"], "saddle 1": ["O 0.867 2.139 1.347", "Si 0.340 0.544 1.513", "Si 1.931 -1.166 1.742", "As -0.258 0.849 3.884", "Si -1.774 -0.023 0.673", "F 1.052 0.417 -0.499", "O -0.983 -0.187 -3.886", "O -0.231 2.022 -2.257", "O 0.604 -1.585 -2.137", "H 1.225 2.305 0.461", "H 2.013 -1.709 3.129", "H 1.647 -2.318 0.844", "H 3.287 -0.652 1.399", "H -0.828 -0.559 4.045", "H -1.638 1.469 3.659", "H -2.343 -1.125 1.500", "H -2.691 1.145 0.821", "H -1.847 -0.461 -0.747", "H -0.434 -0.764 -3.298", "H -1.898 -0.459 -3.716", "H 0.257 1.482 -1.595", "H -0.572 1.351 -2.885", "H 0.815 -0.863 -1.488", "H 1.459 -1.852 -2.507"], "intermediate 1": ["O -0.400 0.382 1.437", "Si -0.184 1.005 -0.143", "Si -0.448 3.299 -0.562", "As 2.295 1.318 0.549", "Si 0.561 -0.369 -1.900", "F -1.916 0.642 -0.475", "O -2.703 -2.016 -0.282", "O -0.421 -3.475 0.453", "O 1.122 -1.817 2.008", "H -1.315 0.110 1.613", "H -1.802 3.719 -1.038", "H 0.524 3.739 -1.602", "H -0.166 4.096 0.666", "H 2.701 2.325 -0.526", "H 2.054 2.411 1.590", "H 1.255 -1.577 -1.371", "H 1.569 0.379 -2.705", "H -0.483 -0.855 -2.850", "H -1.882 -2.489 -0.017", "H -2.442 -1.077 -0.361", "H -0.688 -4.214 1.019", "H 0.172 -2.921 1.020", "H 0.607 -0.986 1.857", "H 1.991 -1.629 1.620"], "saddle 2": ["O 0.276 0.539 0.367", "Si -0.186 -0.831 -0.477", "Si -0.005 -2.817 0.757", "As -2.167 -0.471 -1.740", "Si -2.201 -0.400 2.374", "F 1.005 -0.847 -1.614", "O 3.069 1.094 0.593", "O 0.283 2.849 -1.204", "O 2.971 2.657 -1.765", "H -0.334 0.573 1.156", "H 0.826 -2.619 1.974", "H 0.645 -3.871 -0.077", "H -1.348 -3.310 1.148", "H -1.774 -1.534 -2.766", "H -2.984 -1.450 -0.911", "H -1.952 -1.304 3.574", "H -2.887 0.741 3.120", "H -3.457 -1.086 1.857", "H 3.138 1.628 -0.229", "H 2.120 0.861 0.628", "H 0.214 2.065 -0.613", "H -0.348 2.675 -1.919", "H 1.990 2.748 -1.679", "H 3.103 2.112 -2.555"], "the products' complex": ["O 0.998 -0.009 -1.432", "Si -0.083 -1.112 -1.796", "Si -0.412 -2.748 -0.128", "As -2.137 -0.136 -2.540", "Si -1.085 0.714 2.322", "F 0.399 -1.992 -3.117", "O 2.529 -0.134 0.700", "O 0.332 2.533 -1.174", "O 1.906 2.573 1.169", "H -1.136 0.884 0.854", "H 0.862 -3.375 0.326", "H -1.303 -3.836 -0.618", "H -1.065 -2.144 1.065", "H -2.904 -1.454 -2.476", "H -2.537 0.262 -1.123", "H 0.143 -0.019 2.709", "H -1.097 2.045 2.980", "H -2.274 -0.054 2.770", "H 1.963 -0.132 -0.133", "H 3.434 -0.279 0.389", "H 0.554 1.561 -1.305", "H -0.605 2.537 -0.927", "H 2.197 1.636 1.101", "H 1.323 2.676 0.384"], "saddle 3": ["O -0.938 -0.694 -1.162", "Si -0.831 -1.008 0.461", "Si -2.572 -0.096 1.739", "As 1.421 -0.886 1.226", "Si -0.199 2.350 1.275", "F -1.179 -2.629 0.412", "O 2.610 -0.007 -2.086", "O 0.935 -2.139 -2.675", "O 0.283 1.520 -2.021", "H -0.565 0.162 -1.514", "H -3.511 -1.182 2.165", "H -3.367 0.878 0.948", "H -2.073 0.550 2.978", "H 1.008 -0.613 2.666", "H 1.550 -2.395 1.462", "H 0.769 3.437 0.803", "H -1.345 3.276 1.666", "H 0.395 2.154 2.660", "H 2.107 -0.827 -2.313", "H 2.755 -0.083 -1.128", "H 0.186 -1.759 -2.163", "H 1.155 -2.965 -2.219", "H 1.171 1.092 -2.078", "H 0.237 1.866 -1.102"], "intermediate 2": ["O 0.600 0.155 -1.129", "Si -0.402 1.443 -0.963", "Si -0.122 2.540 1.100", "As -2.604 0.761 -1.509", "Si 2.840 -0.051 1.171", "F 0.005 2.531 -2.126", "O -1.837 -2.675 -0.298", "O -0.332 -1.583 1.794", "O -0.118 -2.166 -2.381", "H 1.314 0.018 -0.384", "H -1.029 3.721 1.122", "H 1.271 3.016 1.307", "H -0.504 1.633 2.210", "H -3.174 2.139 -1.183", "H -2.831 0.242 -0.093", "H 3.807 -1.218 1.297", "H 2.627 0.223 2.652", "H 3.851 1.050 0.890", "H -1.250 -2.554 -1.085", "H -2.564 -2.050 -0.442", "H -0.839 -1.950 1.033", "H 0.429 -1.122 1.391", "H 0.222 -1.332 -1.976", "H 0.641 -2.768 -2.397"], "saddle 4": ["O -0.595 -0.643 0.879", "Si -1.465 0.679 0.521", "Si -0.224 2.663 0.789", "As -2.501 0.420 -1.601", "Si 2.118 -0.187 2.281", "F -2.723 0.788 1.582", "O 0.171 -1.878 -2.737", "O -0.836 -2.978 -0.446", "O 1.979 -0.207 -1.421", "H 0.442 -0.494 1.383", "H -1.099 3.831 0.495", "H 0.909 2.679 -0.171", "H 0.315 2.823 2.166", "H -1.228 0.858 -2.319", "H -3.071 1.837 -1.576", "H 3.108 0.821 1.738", "H 3.039 -1.361 2.538", "H 1.943 0.340 3.689", "H -0.246 -2.327 -1.958", "H -0.521 -1.286 -3.071", "H -0.791 -2.142 0.089", "H -1.779 -3.199 -0.488", "H 1.333 -0.797 -1.877", "H 1.721 -0.241 -0.485"]}, "run_times": ["search by a learned potential (OrbMol-v2) plus a model of solvation (24 atoms): 664 s on 32 vCPUs (Intel Xeon).", "convergence of saddles, with the descents to their ends, by B3LYP-D4 in C-PCM water, in PySCF, 4 runs (24 atoms): 542 to 785 s each on 8 vCPUs (AMD EPYC).", "relaxation of the lowest candidates by B3LYP-D4 in C-PCM water, in PySCF, 4 runs (24 atoms): 358 to 550 s each on 8 vCPUs (AMD EPYC, Intel Xeon).", "vibrations by B3LYP-D4 in C-PCM water, in PySCF, 9 runs (14 to 24 atoms): 140 to 776 s each on 16 vCPUs (AMD EPYC).", "search by a learned potential (OrbMol-v2) plus a model of solvation, 3 runs (10 to 14 atoms): 17 to 170 s each on 16 vCPUs (AMD EPYC, Intel Xeon).", "relaxation of the lowest candidates by B3LYP-D4 in C-PCM water, in PySCF, 5 runs (2 to 14 atoms): 12 to 149 s each on 4 vCPUs (AMD EPYC, Intel Xeon).", "vibrations by B3LYP-D4 in C-PCM water, in PySCF, 4 runs (2 to 11 atoms): 7 to 224 s each on 4 vCPUs (AMD EPYC, Intel Xeon).", "search by a learned potential (OrbMol-v2) plus a model of solvation, 2 runs (2 to 5 atoms): 11 to 16 s each on 4 vCPUs (AMD EPYC).", "def2-TZVPD single points in PySCF, in four functionals in SMD water, and in ωB97M-V also in C-PCM and a vacuum, 13 runs (2 to 24 atoms): 11 to 707 s each on 4 vCPUs (AMD EPYC, Intel Xeon)."]}